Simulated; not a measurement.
{"formula": "Cs2RbIrBr6", "space_group": "Fm-3m", "property": "effective masses", "method": {"name": "r²SCAN+rVV10 without spin–orbit coupling or phonons, as the bare bands' conductivity masses, averaged over each edge's carriers at 300 K", "program": "The DFT code and BoltzTraP2 26.3.1"}, "notes": ["The distance to the next band is the least at one k-point, among the states within 0.1 eV of the edge.", "Spin–orbit coupling on its heavy atoms can change the masses markedly.", "Spin–orbit coupling splits a degenerate valence top, and in our tests on nine cubic crystals made the holes' density-of-states mass 1.8 times lighter.", "The remaining notes are on the crystal's structure and ground state.", "In our tests on compounds of Rh, Ir, Pd, Pt or Au with oxygen or a halogen, the gap in r²SCAN+rVV10 was typically 30 to 50% narrower than HSE06's, which may itself be too wide.", "With spin–orbit coupling a gap in r²SCAN+rVV10 is usually too narrow, so it needn't be nearer the real one than the gap without."], "caution": "Some of these results are doubtful; see the notes after them.", "structure": {"cell": {"a": 11.262}, "sites": [["Cs", "8c", 0.25, 0.25, 0.25], ["Rb", "4a", 0, 0, 0], ["Ir", "4b", 0.5, 0.5, 0.5], ["Br", "24e", 0.2791, 0, 0]], "relaxed_in": "r²SCAN+rVV10", "starting_structure": "a calculated one from the Alexandria database"}, "values": {"electron_mass_mₑ": 0.73, "electron_density_of_states_mass_mₑ": 1.5, "effective_density_of_conduction_states_at_300_K_per_cm3": 4.8e+19, "conduction_bottom_at": "X", "distance_to_the_next_conduction_band_eV": 0.32, "hole_mass_mₑ": 3.8, "hole_density_of_states_mass_mₑ": 13, "effective_density_of_valence_states_at_300_K_per_cm3": 1.2e+21, "valence_top_at": "X", "distance_to_the_next_valence_band_eV": 0.0}, "ground_state": {"method": "r²SCAN+rVV10", "program": "dft", "energy_above_hull_meV_per_atom": 34, "magnetic_order": "none"}, "notes_on_the_results": {"notes": ["Two bands meet at the valence top, to within 5 meV."], "on_the_method": {"known_error": "We have no test on bands as narrow as its holes', whose masses depend strongly on the functional, and whose real carriers often hop as small polarons."}}, "run_times": {"this_property": ["r²SCAN+rVV10 single point with band energies, 3 runs (10 atoms, 3×3×3 k-mesh): from 8 s (bands at 1 k-point) to 11 s (bands at 11 k-points) on 4 vCPUs (Intel Xeon), summing to 30 s.", "r²SCAN+rVV10 single point with band energies, 4 runs (10 atoms, 3×3×3 k-mesh): from 11 s (bands at 78 k-points) to 20 s (bands at 320 k-points) on 16 vCPUs (Intel Xeon), summing to 61 s.", "BoltzTraP2, band interpolation and Boltzmann transport (10 atoms, 5 bands, 186 irreducible k-points): 8 s on 4 vCPUs (AMD EPYC).", "Together these used 19 vCPU-minutes."]}}